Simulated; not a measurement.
{"formula": "MgPdPt2O6", "space_group": "Cmmm", "property": "point defect", "of": {"defect": "O vacancy", "site": ["O", "8p", 0.2125, 0.3723, 0]}, "method": {"name": "HSE06 supercell at one k-point, with the atoms held where r²SCAN left them after a search in PBEsol, and corrected for its size", "program": "VASP 6.6.1, with our DFT code for the band gap and the permittivities, and pydefect 0.10.1 for the correction", "known_error": "Seven anion vacancies' levels were 0.5 eV from measured ones on average."}, "notes": ["VASP then ran HSE06 on three of the defect's structures and on the perfect cell, with the atoms held. Those are the states that were stable in r²SCAN or might become so, and the hybrid hasn't tested any other charge. The valence-band top is the perfect cell's highest level, moved by r²SCAN's step from its k-point to the true top, and the gap of 2.2 eV is HSE06's by our DFT code. These values leave out spin–orbit coupling, which hardly changes the ground state's gap.", "Each charge's spin was chosen at a k-point that splits degenerate levels, and in PBEsol unless another came close there, so a higher one may be the true one."], "caution": "The crystal's structure or ground state is in some doubt; see the notes after the results.", "structure": {"cell": {"a": 7.079, "b": 9.92, "c": 3.17}, "sites": [["Mg", "2a", 0, 0, 0], ["Pd", "2b", 0.5, 0, 0], ["Pt", "4f", 0.25, 0.25, 0.5], ["O", "4j", 0, 0.1482, 0.5], ["O", "8p", 0.2125, 0.3723, 0]], "relaxed_in": "r²SCAN", "starting_structure": "a calculated one from the Open Quantum Materials Database"}, "values": {"host_band_gap_eV": 2.17, "stable_charges": [0, -1, -2], "transition_levels": [{"charges": "0/-1", "above_valence_band_eV": 1.19, "below_conduction_band_eV": 0.98}, {"charges": "-1/-2", "above_valence_band_eV": 2.0, "below_conduction_band_eV": 0.16}]}, "ground_state": {"method": "r²SCAN", "program": "our DFT code", "energy_above_hull_meV_per_atom": 0, "magnetic_order": "none"}, "notes_on_the_results": {"notes": ["Charges from +2 to −4 were calculated, in a supercell of 80 atoms whose images lie 9.5 Å apart. There, at one mean-value k-point, away from Γ, VASP relaxed 18 defect structures with PBEsol, and then, with r²SCAN, the best at each charge that the defect held. A relaxation stops, often at its first step in the second functional, once it is predicted to gain under 4 meV more in the first or 8 meV in the second, and that gain is counted. One that runs out of steps may have up to 50 meV left. The size correction (after Kumagai and Oba) uses a static permittivity of 11.5 to 13.6 by axis. Of two sites it is on the one that is lowest at a charge of +2, by 0.77 eV in PBEsol. Its other charges were started only there, and on another site its levels may differ.", "As the Fermi level rises through the gap, the defect's charge goes from 0 to −1, then −2. (0/−1) lies 1.19 eV above the valence-band top and 0.98 eV below the conduction-band bottom. (−1/−2) lies 2.00 eV above the valence-band top and 0.16 eV below the conduction-band bottom. No positive state was found to be stable in the gap.", "Counting from the valence-band top, the study from r²SCAN's energies, in the same gap, has (0/−1) at 1.35 eV; (−1/−2) at 1.91 eV. Not all of that study's levels are settled.", "At a charge of 0, its nearest Pd (at first 1.97 Å away) moves about 0.3 Å inwards, its 2 nearest Pt (at first 2.01 Å away) move about 0.1 Å inwards, and its nearest Mg (at first 2.40 Å away) moves about 0.15 Å outwards. At a charge of −1, with one unpaired electron and 59% of the atoms' spin on two Pt, its nearest Pd (at first 1.97 Å away) moves about 0.3 Å inwards, its 2 nearest Pt (at first 2.01 Å away) move about 0.15 Å inwards, and its nearest Mg (at first 2.40 Å away) moves about 0.15 Å outwards. At a charge of −2, with two unpaired electrons and 69% of the atoms' spin on one Pd and two Pt, its nearest Pd (at first 1.97 Å away) moves about 0.35 Å inwards, its 2 nearest Pt (at first 2.01 Å away) move about 0.15 Å inwards, and its nearest Mg (at first 2.40 Å away) moves about 0.15 Å outwards.", "This method has missed carriers that trap themselves on low-spin Co in its oxides, so it may miss one on Pd and Pt here, and a level near a band edge may in truth be deeper. That near the conduction-band bottom, and at so high a charge, (−1/−2) may not lie in the gap at all, given the error of the correction for the cell's size.", "The remaining notes are on the crystal's structure and ground state.", "In our tests on compounds of Rh, Ir, Pd, Pt or Au with oxygen or a halogen, so narrow a gap in r²SCAN was typically 45 to 65% narrower than HSE06's, which may itself be too wide."]}, "run_times": {"this_property": ["Our DFT code, r²SCAN single point (10 atoms, 105 k-points): 7 s on 4 vCPUs (AMD EPYC).", "Our DFT code, HSE06 single point with band energies (10 atoms, 150 k-points, bands at 5 k-points): 94 s on 16 vCPUs (AMD EPYC).", "Our DFT code, r²SCAN single point with band energies (10 atoms, 150 k-points, bands at 4 k-points): 8 s on 4 vCPUs (AMD EPYC).", "Our DFT code, r²SCAN DFPT Γ-point phonons, permittivity and Born charges with their ground state (10 atoms, 240 k-points, further k-points of its own for the field's response): 43 s on 16 vCPUs (AMD EPYC).", "pydefect, finite-size charge corrections, 21 runs: 2 to 4 s each on 4 vCPUs, summing to 58 s.", "Its runs, timed or not, include those on the perfect crystal, and the semilocal search for the defect's structures."]}}